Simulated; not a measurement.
{"formula": "MgIrF6", "space_group": "P312", "property": "magnetic ordering temperature, exchange couplings and magnons", "method": {"name": "r²SCAN fit to collinear orders' energies, with a classical Monte Carlo", "program": "The DFT code and UppASD 6.0.2", "known_error": "On insulators in our tests, it came within a quarter of the measured ordering temperature for 8 of 17, and was mostly too high."}, "notes": ["The couplings are from the energies of collinear orders, with the relaxed crystal held. 18 runs were made, in cells of up to 32 atoms. The k-meshes have 48 to 144 points.", "The magnons are from linear spin-wave theory without anisotropy.", "The Curie–Weiss temperature is much rougher than an ordering temperature, and can have the wrong sign where couplings compete.", "A coupling's neighbours are the number of such pairs that an atom of its first site has, on average.", "With the same couplings, quantum spins S would have mean-field and Curie–Weiss temperatures (S + 1)/S times as large as these classical ones.", "The values leave out spin–orbit coupling.", "The remaining notes are on the crystal's structure and ground state.", "With spin–orbit coupling a gap in r²SCAN is usually too narrow, so it needn't be nearer the real one than the gap without.", "The magnetic orders were compared without spin–orbit coupling, which is strong on Ir, and can change which is lowest.", "r²SCAN can choose the wrong magnetic order, or give one to a crystal that really has none."], "caution": "The crystal's structure or ground state is in some doubt; see the notes after the results.", "values": {"neel_temperature_K": 6.2, "mean_field_temperature_K": 18, "curie_weiss_temperature_K": -16, "model_keeps_the_order": true, "magnon_bandwidth_meV": 9.8, "fastest_magnon_speed_km_per_s": 6.2, "slowest_magnon_speed_km_per_s": 1.2, "mean_spins_with_what_they_induce_μB": {"Ir": 1.0}, "chief_couplings": [{"pair": "Ir–Ir", "distance_Å": 4.65, "neighbours": 2, "spins": "opposed", "J_meV": -2.24}, {"pair": "Ir–Ir", "distance_Å": 4.85, "neighbours": 6, "spins": "parallel", "J_meV": 0.06}, {"pair": "Ir–Ir", "distance_Å": 6.72, "neighbours": 6, "spins": "opposed", "J_meV": -0.01}, {"pair": "Ir–Ir", "distance_Å": 6.72, "neighbours": 6, "spins": "opposed", "J_meV": 0.01}, {"pair": "Ir–Ir", "distance_Å": 8.39, "neighbours": 6, "spins": "parallel", "J_meV": 0.0}, {"pair": "Ir–Ir", "distance_Å": 9.3, "neighbours": 2, "spins": "parallel", "J_meV": -0.01}]}, "structure": {"cell": {"a": 4.845, "c": 4.651}, "sites": [["Mg", "1a", 0, 0, 0], ["Ir", "1d", "1/3", "2/3", 0.5], ["F", "6l", 0.0136, 0.3413, 0.2513]], "relaxed_in": "r²SCAN", "starting_structure": "a calculated one from the Alexandria database"}, "ground_state": {"method": "r²SCAN", "program": "dft", "energy_above_hull_meV_per_atom": 15, "magnetic_order": "antiferromagnetic"}, "notes_on_the_results": {"notes": ["They are fitted to E = −Σ J e·e over pairs of unit vectors, so a positive J favours parallel spins. There are 6 couplings, out to 9.3 Å, which take in those of longer bonds. The fit misses the energies by 0.00 meV per spin, where those energies span 4.7 meV per spin.", "All of one atom's couplings add up to: Ir +4.77 meV. In such a sum each counts as positive where it favours this order. In the model, parallel spins lie 4.5 meV per spin above this order, with the structure held.", "In the model this order is stable against every small turn, so no spiral, canting or other order lies lower.", "The remaining notes are on the crystal's structure and ground state.", "The crystal lies 15 meV per atom above another structure of this formula, one built by analogy with a form of MgRhF₆, in space group R-3.", "Without a U, the gap in r²SCAN of a compound with moments on an open d shell can be several times too narrow.", "Spin–orbit coupling takes the ground state's largest spin moment from 0.51 to 0.32 μB."]}, "run_times": {"this_property": ["r²SCAN single point, 2 runs (16 atoms, 144 k-points, spin-polarised): 12 to 14 s each on 4 vCPUs (Intel Xeon).", "r²SCAN single point, 16 runs (spin-polarised): from 17 s (16 atoms, 96 k-points) to 80 s (32 atoms, 63 k-points) on 16 vCPUs (Intel Xeon), summing to 10 min.", "UppASD, classical Heisenberg Monte Carlo temperature scan with the model's ground state and spin waves (2 spins and 28 couplings per cell, supercells of some thousands of spins): 25 s on 16 vCPUs (AMD EPYC).", "Together these used 2.9 vCPU-hours."]}}